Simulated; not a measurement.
{"subject": "Diffusion of one Zn adatom on Si(111), with one CH₃ on each top Si atom", "series": ["Adatoms on Si(111), with one CH₃ on each top Si atom, in which the adatom changes"], "substrate": "The cell has C₉H₃₆Si₅₄ and one adatom, in 11.53 × 11.53 Å at 120°, and is 26.4 Å high. The slab was cut from the bulk crystal, with 3 bilayers and an H-capped back. The lowest bilayer and its H are held. Its lattice constants are r²SCAN+rVV10's. The clean slab was relaxed in each semilocal method, also from one random shake, which found nothing lower by over 0.02 eV.", "method": {"r²SCAN+rVV10": "Plane-wave PAW in the DFT code, with a cutoff of 510 eV (the middle of a smooth one), 2 × 2 k-points centred on Γ, Gaussian smearing of 0.01 eV extrapolated to zero, and a dipole correction. Spin is collinear, with a free moment. Each site and saddle is converged to 0.03 eV/Å on DFT's own forces, and each saddle's DFT curvature along its path is negative or nearly zero, unless a doubt says otherwise. Forces had an SCF tolerance of 1e-6 eV an atom, which is looser than the default. Each energy had the default, and the program's search for lower electronic states.", "rev-vdW-DF2": "Converged in the same way in the same cell, with a cutoff of 510 eV. Its points began at r²SCAN+rVV10's, and it had no search of its own for other sites or paths.", "PBEsol": "Converged in the same way in the same cell, with a cutoff of 510 eV. Its points began at r²SCAN+rVV10's, and it had no search of its own for other sites or paths.", "HSE06+D3(BJ)": "Single points on r²SCAN+rVV10's structures, at 510 eV, with the search for lower electronic states. D3 has its published weights, under which its coefficients can jump along a path, so the barriers are HSE06's without it. Only each route's highest saddle was repeated.", "search": "The learned potential PET-MAD-S v1.6.0, corrected to this case's 20 r²SCAN+rVV10 points, proposed the structures. From 8 unlike places it found 3 sites and traced 2 paths between sites. Exchange with the surface's atoms isn't covered. Those counts may include copies that differ only by a turn of a methyl group. Every energy here is DFT's, but which sites a saddle joins, and the stability of each point in other directions, rest on that corrected potential. Two uncorrected potentials also relaxed starts on and between the surface's caps. DFT tried 4 proposals of theirs, which gave no site under the lowest until then. Routes that stop at a minimum beneath the surface weren't sought.", "left_out": "The energies have no zero-point or thermal part, and no spin–orbit coupling. The cell is neutral, and the surface has no defects but those named."}, "known_errors": ["Against 87 measured barriers on flat faces, mostly of metals, r²SCAN+rVV10's median error is 26% (0.08 eV), more often too high than too low, which misses our mark of 20%. Between cases that share an adatom or a substrate and differ by over 0.1 eV, it has the right order in 169 of 186 pairs, with a mean error of 47% of the mean difference. The measurements have errors too, and those of different laboratories sometimes differ severalfold. Only 9 of them aren't on metals (Ge(001), Si(001), TiO2(110), graphene), and there the median error is 31% (0.09 eV), or 26% in PBEsol.", "Against 26 measured adsorption energies of metal atoms, nearly all on metals, r²SCAN+rVV10's median error is 26% (0.53 eV; always guessing the measured median gives 15%), and it binds too strongly in 21. That misses our mark of 10%.", "A harder search from other starts, begun on another potential, was made for 19 random cases of this sort (4 slower ones, on the less symmetric faces above all, had not ended, and may do worse). It changed 1 of 18 barriers by over 0.03 eV (+0.12 eV), and 3 more had a value in only one of the searches. Rearranged structures are only met by chance, and it met one over 0.1 eV below the usual search's lowest in 4 of those cases. In one its lowest site was 0.1 eV (3%) lower.", "Thicker or wider slabs of this sort weren't tried with an adatom."], "meanings": "An adsorption energy is from the clean slab and the free atom, and is negative where the atom binds. A barrier for hopping is the highest saddle on the lowest route that was found from the adatom's lowest site to a copy of it, less that site's energy. A structure counts as rearranged, and not as a site, if an atom of the slab has left its place, or if the adatom lies over 2 Å below where it would touch the slab from above (by covalent radii). The capping C isn't counted in that height, so a site may lie between the caps or under them. At a site no such C has come off the slab. Hydrogen isn't counted in that height, and at a site the hydrogens may have turned, and one may have left its atom, by up to 4.2 Å.", "doubts": ["Some of these results are doubtful; see the notes after them."], "energies_eV": {"barrier for hopping, in the easiest direction": {"r²SCAN+rVV10": 0.006, "rev-vdW-DF2": 0.004, "PBEsol": 0.003}, "adsorption energy": {"r²SCAN+rVV10": -0.109, "rev-vdW-DF2": -0.097, "PBEsol": -0.041, "HSE06+D3(BJ)": -0.191}, "adsorption energy in a structure with a surface bond to H opened": {"r²SCAN+rVV10": 0.157, "rev-vdW-DF2": 0.573, "PBEsol": 0.283}}, "not_found": ["HSE06 has no barrier for hopping in the easiest direction, as it puts the saddle's structure 0.001 eV below the site's."], "agreement_between_methods": ["The barrier for hopping spans 0.003 eV among these 3 methods.", "The adsorption energy spans 0.150 eV among these 4 methods, or 137% of their mean size.", "The adsorption energy in a structure with a surface bond to H opened spans 0.416 eV among these 3 methods, or 123% of their mean size.", "They agree on the sign of each energy that more than one of them gives."], "rates_per_second": {"about": "At 25, 100, 250 and 400 °C, for crossing one copy of that saddle from the site that its barrier counts from, by transition-state theory with no tunnelling or recrossing. The prefactors haven't been checked against measurements, and an error of 0.1 eV in a barrier changes a rate 49-fold at 25 °C and 5.6-fold at 400 °C.", "hopping, in the easiest direction": {"prefactor": "6.2e12, 7.8e12, 1.1e13, 1.4e13 (assumed to be kT/h, so these rates may be tenfold off or more)", "note": "The barrier is under 3 kT from 25 °C in r²SCAN+rVV10, rev-vdW-DF2 and PBEsol. The motion is then no longer by separate hops, and the rate is only a scale.", "r²SCAN+rVV10": "4.9e12, 6.5e12, 9.5e12, 1.3e13", "rev-vdW-DF2": "5.3e12, 6.9e12, 1.0e13, 1.3e13", "PBEsol": "5.5e12, 7.1e12, 1.0e13, 1.3e13", "fastest_over_slowest": "1.1, 1.1, 1.1, 1.1"}}, "routes_in_r²SCAN+rVV10": {"barrier for hopping, in the easiest direction": "Routes of this height span the whole plane. On the corrected potential one of them has 4 moves, of 1.5, 0.8, 0.9 and 1.2 Å, and advances by (-1.9, -3.3) Å."}, "sites_and_saddles_in_r²SCAN+rVV10": {"lowest site": {"nearest_neighbours_A": "1 H at 3.18, 1 H at 3.19, 1 H at 3.20, 1 H at 3.62, 1 H at 3.64, 1 H at 3.65, 1 C at 3.87, 2 C at 3.89", "height_over_the_clean_slab's_outermost_atom_A": 2.8, "most_displaced_atom_of_the_slab_but_any_H_that_keeps_its_bond": "C, by 0.01 Å", "adatom's_Bader_charge_e": 0.02, "adatom's_Hirshfeld_moment_muB": 0.0, "highest_filled_and_lowest_empty_level_at_the_sampled_k_points_from_the_vacuum_eV": {"r²SCAN+rVV10": [-4.04, -2.8], "HSE06+D3(BJ)": [-4.29, -2.63]}, "atoms_around_the_adatom_A": "Zn 0.00 0.00 0.00; H 0.61 1.37 -2.81; H -1.52 -0.20 -2.80; H 0.90 -1.25 -2.80; H -1.01 2.06 -2.80; H 2.32 -0.20 -2.80; H -1.31 -1.95 -2.80; C 0.00 2.19 -3.19; C 1.92 -1.14 -3.19; C -1.92 -1.13 -3.19"}, "saddle of the hop": {"energy_over_the_lowest_site_eV": 0.006, "nearest_neighbours_A": "1 H at 3.03, 1 H at 3.23, 1 H at 3.46, 1 H at 3.61, 2 C at 3.80, 1 H at 3.87, 1 H at 3.88, 1 H at 4.01", "height_over_the_clean_slab's_outermost_atom_A": 2.88, "most_displaced_atom_of_the_slab_but_any_H_that_keeps_its_bond": "C, by 0.01 Å", "adatom's_Bader_charge_e": 0.02, "adatom's_Hirshfeld_moment_muB": 0.0, "highest_filled_and_lowest_empty_level_at_the_sampled_k_points_from_the_vacuum_eV": {"r²SCAN+rVV10": [-4.03, -2.8], "HSE06+D3(BJ)": [-4.29, -2.62]}, "adatom's_rough_share_of_the_motion_along_the_path": 1.0, "atoms_around_the_adatom_A": "Zn 0.00 0.00 0.00; H -0.35 -0.84 -2.89; H 0.15 1.43 -2.89; H 1.76 0.73 -2.88; H -2.06 0.73 -2.88; C -0.76 -1.78 -3.28; C 1.16 1.55 -3.27; H -1.77 -1.89 -2.88; H -0.15 -2.59 -2.88; H 2.07 -1.88 -2.88; H 1.57 2.48 -2.88"}, "structure with a surface bond to H opened": {"found": "Apart from the search, by a relaxation that began with the atom inside such a bond. Here one C–H bond has gone from 1.09 to 3.43 Å, with that H 1.51 Å from the adatom. Any other method relaxed this structure.", "nearest_neighbours_A": "1 H at 1.51, 1 C at 1.93", "height_over_the_clean_slab's_outermost_atom_A": 1.02, "most_displaced_atom_of_the_slab_but_any_H_that_keeps_its_bond": "H, by 2.50 Å, with its neighbours 1 Zn at 1.51 Å", "adatom's_Hirshfeld_moment_muB": 0.0, "atoms_around_the_adatom_A": "Zn 0.00 0.00 0.00; H -0.85 0.05 1.25; C 1.35 -0.04 -1.37; H 1.99 0.81 -1.12; H 1.95 -0.93 -1.13; H -2.07 -0.89 -1.08; H -2.26 0.88 -1.05; H -0.29 -2.41 -1.05; H -0.05 2.48 -1.06; C -2.67 -0.05 -1.45; Si 1.17 -0.04 -3.26; C -0.71 3.27 -1.41; H -1.71 3.10 -1.00; C -0.73 -3.35 -1.41; H -3.67 -0.17 -1.02; H 2.12 3.17 -1.00; H -1.74 -3.42 -1.00; H 2.11 -3.47 -1.00"}}, "clean_surface": {"band_edges_on_a_Γ_centred_3x3_mesh_from_the_vacuum_eV": {"r²SCAN+rVV10": [-3.96, -2.72], "HSE06+D3(BJ)": [-4.23, -2.56]}, "the_same_at_the_k_points_of_the_adatom's_runs,_which_can_miss_the_edges": {"r²SCAN+rVV10": [-3.96, -2.73], "HSE06+D3(BJ)": [-4.23, -2.56]}}, "free_atom": {"moment_muB": {"r²SCAN+rVV10": 0.0, "rev-vdW-DF2": 0.0, "PBEsol": 0.0, "HSE06+D3(BJ)": 0.0}}, "notes_on_the_results": {"doubts": ["The search's lowest site opens no bond of the surface's caps. A separate start, with the atom inside one of the surface's bonds to H, ended with one C–H bond open, 0.27 eV higher in r²SCAN+rVV10. That is only a local minimum, and other such structures, which can be far lower, weren't sought.", "A barrier this small isn't resolved, and says only that the surface is flat to within about 0.01 eV."]}, "run_times": ["r²SCAN+rVV10 relaxation of a clean slab (99 atoms): 86 s on 16 vCPUs (AMD EPYC).", "search for sites and paths on the learned potential PET-MAD-S v1.6.0 (100 atoms): 119 s on 8 vCPUs (AMD EPYC).", "r²SCAN+rVV10 single points that steer the search in the DFT code, 11 runs (100 atoms): 28 to 175 s each on 16 vCPUs (AMD EPYC, Intel Xeon).", "search for sites and paths on the learned potential PET-MAD-S v1.6.0, corrected to the DFT points so far, 4 runs (100 atoms): 95 to 261 s each on 8 vCPUs (AMD EPYC, Intel Xeon).", "r²SCAN+rVV10 points that settle a minimum, and its search for lower states, in the DFT code, 8 runs (100 atoms): 110 to 1,577 s each on 16 vCPUs (AMD EPYC, Intel Xeon).", "r²SCAN+rVV10 points that settle a saddle, and its search for lower states, in the DFT code (100 atoms): 168 s on 16 vCPUs (AMD EPYC).", "search for sites between the caps, on the learned potential PET-MAD-S v1.6.0 (100 atoms): 69 s on 16 vCPUs (Intel Xeon).", "search for sites between the caps, on the learned potential PET-OMat-S v1.0.0 (100 atoms): 85 s on 16 vCPUs (Intel Xeon).", "r²SCAN+rVV10 single point of a clean slab, with the search for lower states, in the DFT code (99 atoms): 66 s on 16 vCPUs (AMD EPYC).", "r²SCAN+rVV10 states of a free atom in the DFT code (1 atoms): 29 s on 8 vCPUs (AMD EPYC).", "r²SCAN+rVV10 single point of a clean slab, for its band edges, in the DFT code (99 atoms): 8 s on one H200.", "rev-vdW-DF2 relaxation of a clean slab, 2 runs (99 atoms): 27 to 141 s each on 16 vCPUs (AMD EPYC).", "rev-vdW-DF2 points that settle a minimum, and its search for lower states, in the DFT code (100 atoms): 22 s on one H100.", "PBEsol relaxation of a clean slab, 2 runs (99 atoms): 20 to 105 s each on 16 vCPUs (AMD EPYC, Intel Xeon).", "PBEsol points that settle a minimum, and its search for lower states, in the DFT code (100 atoms): 33 s on one H100.", "r²SCAN+rVV10 single points for the adatom's vibrations in the DFT code, 2 runs (100 atoms): 122 to 318 s each on 16 vCPUs (AMD EPYC 9755, Intel Xeon).", "rev-vdW-DF2 single point of a clean slab, with the search for lower states, in the DFT code (99 atoms): 82 s on 16 vCPUs (AMD EPYC).", "rev-vdW-DF2 states of a free atom in the DFT code (1 atoms): 20 s on 8 vCPUs (AMD EPYC).", "rev-vdW-DF2 points that settle a minimum, and its search for lower states, in the DFT code, 3 runs (100 atoms): 97 to 306 s each on 16 vCPUs (AMD EPYC, Intel Xeon).", "rev-vdW-DF2 points that settle a saddle, and its search for lower states, in the DFT code (100 atoms): 439 s on 16 vCPUs (Intel Xeon).", "PBEsol single point of a clean slab, with the search for lower states, in the DFT code (99 atoms): 137 s on 16 vCPUs (Intel Xeon).", "PBEsol states of a free atom in the DFT code (1 atoms): 13 s on 8 vCPUs (AMD EPYC).", "PBEsol points that settle a minimum, and its search for lower states, in the DFT code, 3 runs (100 atoms): 75 to 358 s each on 16 vCPUs (AMD EPYC, Intel Xeon).", "PBEsol points that settle a saddle, and its search for lower states, in the DFT code (100 atoms): 119 s on 16 vCPUs (Intel Xeon).", "HSE06+D3(BJ) single point of a clean slab, with the search for lower states, in the DFT code (99 atoms): 576 s on 32 vCPUs (AMD EPYC 9755).", "HSE06+D3(BJ) states of a free atom in the DFT code (1 atoms): 50 s on 8 vCPUs (AMD EPYC).", "HSE06+D3(BJ) single point of a clean slab, for its band edges, in the DFT code (99 atoms): 78 s on 32 vCPUs (AMD EPYC 9755).", "HSE06+D3(BJ) single points, with the search for lower states, in the DFT code (100 atoms): 38 s on one H100."]}